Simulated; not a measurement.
{"material": "amorphous Ge₄₇Te₁₉S₁₈Se₁₆", "family": "selector and phase-change alloys", "design": {"base": "Ge", "second": "Te", "second_percent": 19, "third": "Se", "third_percent": 16, "fourth": "S", "fourth_percent": 18}, "nominal_atomic_percent": {"Ge": 47.0, "S": 18.0, "Se": 16.0, "Te": 19.0}, "method": "One cell of this glass, which learned potentials quenched from the melt and DFT then relaxed. One cell's values scatter about the glass's. The melts were cooled under a load, which was chosen to bring six trial glasses near their measured densities. So fast a quench leaves more disorder than a real glass has, and the composition may really crystallise or unmix. VASP then calculated the cells in r²SCAN+rVV10 at one k-point, without spin. A cell counts as relaxed if no force is over 0.15 eV/Å. A learned potential proposes how the ions follow a strain or a field, and directions in which it slides are pinned. That can leave one cell's modulus a fifth too high. The moduli are Voigt's averages, an upper bound. Neighbours are counted within 0.4 Å of the sum of their covalent radii but not across four-membered rings, and their means are over the atoms. The mean bond length averages each kind of bond's median. The formation energy is from the elements' crystals and molecules, whose runs had their own cutoff and k-meshes, with no correction. The electrons' responses are plain r²SCAN's. The spectrum is of independent electrons on a finer mesh, with the empty bands raised by HSE06's shift. Tauc's line is fitted where α is 100,000 to 400,000 per cm. The index is at 1550 nm, from that spectrum alone. The index leaves out the defects' absorption, below the Tauc gap or under 0.25 eV in r²SCAN. A nearly gapless cell's index can be a fifth from the others'.", "check_against_measurements": {"summary": "Against measurements on chalcogenide films and glasses, this method's mean error, and its root-mean-square error in a change, were: density 3% low and 4% (32 cases, and 1 with no value); Young's modulus 14% low and 20% (32 cases); index 7% high and 11% (18 cases); dielectric constant κ 4% high and 24% (8 cases, and 2 with no value); Tauc gap 22% low and 29% (27 cases). Over amorphous materials of all sorts, they were 1% high and 2% for 50 bond lengths, and 1% high and 13% for 53 coordination numbers. Between like materials the Tauc gap did no better than predicting no change. There were too few cases to judge dielectric constant κ. No formation energy or thermal conductivity was compared.", "properties": {"density": {"bar": "met", "least_change_taken_as_resolved": "10%"}, "Young's modulus": {"bar": "missed, with an error in a change of 20%, against a bar of 13% and 44% for predicting no change", "least_change_taken_as_resolved": "22%"}, "refractive index": {"bar": "missed, with an error in a change of 11%, against a bar of 3.5% and 22% for predicting no change", "least_change_taken_as_resolved": "13%"}, "mean bond length": {"bar": "missed, with an error in a change of 2.7% among films, against a bar of 2% and 22% for predicting no change", "least_change_taken_as_resolved": "4%"}, "mean coordination number": {"bar": "missed, with an error in a change of 13% (15% among films), against a bar of 10% and 69% for predicting no change", "least_change_taken_as_resolved": "17%"}}, "failed": {"Tauc gap, between like materials": "an error in a change of 29%, against a bar of 9% and 24% for predicting no change"}}, "atoms_in_the_cell": {"Ge": 47, "S": 18, "Se": 16, "Te": 19}, "density_g_per_cm3": 4.532, "youngs_modulus_gpa": 26.832, "mean_coordination": 2.96, "mean_bond_length_angstrom": 2.521, "formation_energy_ev_per_atom": -0.083, "static_dielectric_constant": 19.419, "refractive_index": 3.657, "tauc_gap_ev": 0.847, "bulk_modulus_gpa": 20.819, "shear_modulus_gpa": 10.439, "electronic_dielectric_constant": 11.055, "hse06_gap_between_levels_at_gamma_ev": 0.669, "failures": [], "structure_from_the_learned_potential": {"cubic_cell_side_angstrom": 14.018, "positions_angstrom": {"Ge": [[5.537, 1.341, 10.091], [7.694, 5.287, 1.229], [13.766, 11.281, 12.189], [13.041, 8.542, 6.062], [13.066, 4.489, 12.527], [5.287, 4.658, 1.939], [2.65, 9.472, 9.96], [7.649, 6.949, 11.955], [2.624, 11.807, 1.645], [1.032, 3.535, 8.093], [11.057, 3.541, 1.705], [8.741, 0.58, 11.609], [10.905, 13.146, 5.071], [12.082, 5.048, 8.582], [7.219, 1.78, 6.774], [2.278, 8.636, 3.125], [5.444, 13.564, 13.822], [13.907, 6.745, 11.548], [0.163, 12.879, 7.558], [12.39, 8.746, 8.471], [10.892, 8.205, 10.422], [12.566, 9.959, 2.249], [7.65, 8.189, 8.641], [3.15, 6.499, 6.523], [6.235, 12.973, 9.884], [5.541, 6.9, 9.065], [12.133, 0.145, 10.397], [2.966, 11.442, 11.858], [11.72, 13.85, 1.271], [3.958, 5.799, 11.895], [9.798, 9.511, 5.023], [2.041, 0.584, 10.058], [5.825, 1.606, 4.685], [13.596, 10.435, 4.521], [0.734, 1.74, 0.319], [1.19, 4.982, 1.244], [5.033, 8.539, 0.71], [2.882, 2.233, 2.868], [4.808, 13.506, 3.91], [7.86, 4.155, 4.447], [6.536, 12.325, 7.456], [5.427, 2.958, 8.154], [0.786, 6.755, 5.867], [9.369, 4.66, 8.55], [10.333, 12.123, 14.002], [7.75, 10.156, 7.169], [4.388, 5.492, 4.285]], "S": [[6.945, 1.889, 11.785], [9.002, 3.057, 6.016], [2.676, 0.025, 3.232], [8.497, 13.051, 10.06], [2.959, 12.607, 9.767], [0.187, 0.394, 11.374], [8.964, 5.549, 3.133], [0.944, 6.897, 3.587], [12.137, 13.834, 8.216], [4.167, 2.776, 1.12], [5.373, 7.669, 11.308], [0.762, 2.898, 2.567], [1.25, 3.75, 13.149], [13.273, 12.556, 5.297], [8.08, 13.686, 6.552], [6.295, 5.275, 5.568], [10.019, 10.548, 7.025], [10.575, 1.727, 10.885]], "Se": [[7.454, 9.325, 4.95], [7.132, 2.484, 2.917], [11.463, 12.181, 11.623], [2.148, 7.619, 11.67], [1.955, 10.446, 4.613], [9.341, 6.939, 7.567], [2.867, 13.25, 13.612], [1.863, 1.31, 7.772], [8.612, 13.851, 13.835], [12.244, 1.867, 0.021], [13.847, 6.871, 9.077], [4.112, 6.242, 0.386], [13.384, 3.356, 9.771], [11.255, 0.862, 3.342], [3.524, 1.901, 11.325], [3.753, 2.877, 4.98]], "Te": [[3.062, 5.07, 8.728], [0.125, 10.525, 9.301], [7.816, 7.833, 0.541], [4.821, 8.256, 3.446], [5.76, 11.928, 2.057], [13.796, 4.307, 5.919], [12.451, 8.795, 12.538], [8.581, 9.353, 10.905], [4.276, 12.396, 6.21], [13.793, 12.168, 1.189], [9.156, 3.761, 13.794], [6.908, 4.544, 9.714], [10.289, 11.257, 3.141], [3.792, 8.826, 7.554], [5.728, 11.403, 11.988], [12.567, 5.739, 0.936], [1.877, 9.208, 0.668], [11.253, 7.431, 4.57], [10.547, 5.681, 11.009]]}}, "structure_relaxed_by_dft": {"cubic_cell_side_angstrom": 14.117, "positions_angstrom": {"Ge": [[5.625, 1.412, 10.021], [7.805, 5.341, 1.244], [13.867, 11.298, 12.298], [13.207, 8.567, 6.178], [13.223, 4.447, 12.765], [5.398, 4.63, 1.983], [2.639, 9.554, 10.03], [7.697, 7.098, 12.184], [2.679, 11.919, 1.635], [0.971, 3.495, 8.094], [11.17, 3.526, 1.74], [8.835, 0.588, 11.554], [10.705, 13.05, 4.944], [12.178, 5.087, 8.692], [7.304, 1.796, 6.867], [2.311, 8.782, 3.197], [5.293, 13.882, 13.765], [14.091, 6.721, 11.669], [0.071, 12.878, 7.491], [12.484, 8.801, 8.595], [10.997, 8.298, 10.577], [12.735, 9.945, 2.215], [7.725, 8.357, 8.814], [3.213, 6.48, 6.621], [6.291, 13.136, 9.822], [5.539, 7.145, 9.215], [12.274, 0.086, 10.448], [2.986, 11.531, 11.88], [11.749, 13.909, 1.295], [4.137, 5.959, 12.005], [9.913, 9.472, 5.071], [2.068, 0.549, 10.091], [5.847, 1.602, 4.782], [13.642, 10.455, 4.557], [0.756, 1.7, 0.358], [1.334, 4.925, 1.347], [5.047, 8.616, 0.773], [2.945, 2.206, 2.924], [4.917, 13.606, 3.874], [7.857, 4.228, 4.505], [6.625, 12.414, 7.408], [5.433, 3.127, 8.121], [0.841, 6.769, 5.927], [9.38, 4.769, 8.747], [10.371, 12.241, 14.019], [7.903, 10.273, 7.263], [4.355, 5.568, 4.259]], "S": [[7.104, 1.994, 11.678], [9.035, 3.131, 6.058], [2.748, 14.117, 3.299], [8.561, 13.228, 9.935], [2.959, 12.67, 9.749], [0.215, 0.322, 11.43], [9.027, 5.592, 3.2], [0.949, 7.059, 3.639], [12.179, 13.804, 8.276], [4.166, 2.774, 1.141], [5.503, 7.899, 11.513], [0.801, 2.82, 2.594], [1.317, 3.758, 13.304], [13.107, 12.544, 5.32], [8.15, 13.78, 6.473], [6.292, 5.394, 5.575], [10.179, 10.621, 7.014], [10.741, 1.688, 10.929]], "Se": [[7.567, 9.309, 5.091], [7.143, 2.521, 2.992], [11.539, 12.232, 11.707], [2.178, 7.728, 11.775], [1.897, 10.689, 4.572], [9.406, 7.046, 7.777], [2.799, 13.361, 13.679], [1.806, 1.245, 7.802], [8.628, 13.931, 13.752], [12.343, 1.853, 0.076], [13.953, 6.915, 9.193], [4.199, 6.276, 0.388], [13.504, 3.361, 9.856], [10.979, 0.768, 3.296], [3.602, 1.838, 11.354], [3.776, 2.916, 5.028]], "Te": [[2.958, 4.995, 8.842], [0.087, 10.624, 9.512], [7.9, 7.94, 0.68], [4.848, 8.369, 3.509], [5.81, 12.17, 1.857], [13.845, 4.347, 5.942], [12.571, 8.793, 12.687], [8.712, 9.47, 11.114], [4.434, 12.238, 6.055], [13.87, 12.264, 1.304], [9.339, 3.835, 13.887], [6.834, 4.758, 9.773], [10.334, 11.08, 3.018], [3.452, 8.941, 7.548], [5.755, 11.653, 11.987], [12.806, 5.707, 1.083], [1.946, 9.294, 0.7], [11.382, 7.359, 4.776], [10.696, 5.744, 11.108]]}}, "run_times": ["melt and quench on a learned NEP in LAMMPS, and an anneal on PET-MAD-S 1.6, 6 runs (100 atoms): 788 to 903 s each on 4 vCPUs (AMD EPYC, Intel Xeon).", "r²SCAN+rVV10 relaxation in VASP, 6 runs (100 atoms): 446 to 1,576 s each on 16 vCPUs (AMD EPYC, Intel Xeon).", "r²SCAN response to a field in VASP, 4 runs (100 atoms): 1,333 to 2,903 s each on 16 vCPUs (AMD EPYC, Intel Xeon).", "r²SCAN+rVV10 force constants in VASP, 4 runs (100 atoms): 465 to 652 s each on 16 vCPUs (AMD EPYC, Intel Xeon).", "r²SCAN+rVV10 elastic constants in VASP, 6 runs (100 atoms): 697 to 1,370 s each on 16 vCPUs (AMD EPYC, Intel Xeon).", "HSE06 levels in VASP, 4 runs (100 atoms): 116 to 204 s each on 16 vCPUs (AMD EPYC, Intel Xeon).", "r²SCAN optical spectrum in VASP, 4 runs (100 atoms): 331 to 640 s each on 16 vCPUs (AMD EPYC, Intel Xeon)."]}